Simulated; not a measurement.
{"material": "amorphous SiO₂/largely crystalline HfO₂ with an oxide layer of 50% Ac and 50% Zr", "family": "dipole layers between amorphous silica and largely crystalline hafnia", "design": {"dopant": "Zr", "codopant": "Ac", "share": 50}, "added_cations_1e14_per_cm2": {"Ac": 3.63, "Zr": 3.63}, "method": "Learned potentials made this structure. NEP89 quenched the two films, and PET-MAD relaxed them, and then, with every mass set to 25 u, melted the middle of the stack at 5000 K, held it at 3200 K for 4.5 ps, cooled it to 1400 K in 9 ps and then to 100 K, and relaxed it. r²SCAN in our DFT code at 500 eV (PAW, Γ point, dipole correction) then relaxed it for up to 12 steps, towards 0.12 eV/Å. Atoms tagged 0 stayed where the potentials put them, and those tagged 2 moved as one body. The undoped stacks' and crystalline oxides' values were calculated beforehand in our DFT code, with the same PAW files. A threshold shift is the vacuum step of a blank, which is the same stack with a layer of HfO₂, less this stack's.", "check_against_measurements": {"summary": "This method missed its check against measured shifts twice. At first, against the stack with no layer, only three of La, Al, Y, Mg and Sc had the right sign, where four were asked. The blank was brought in after that, and Ti, Ta, Sr and three lanthanides were tried, the last with Y standing in for them in the melt. Differences between layers were then 0.32 V off (root mean square), where 0.25 was allowed and predicting no change gives 0.44. Against the blank, ten of the 11 shifts were too negative, and two of the three measured as positive weren't reproduced. The most negative shift was about twice the largest reported for it, and for the four new elements with negative measured shifts, differences were no better than predicting none. So the check supports a large change's direction, and not its size. Most measured doses are unknown, and two values are inferred from abstracts. The other elements, and the gap, thickness and energy, are unchecked.", "properties": {"threshold shift": {"bar": "missed, with differences between layers 0.32 V off, where 0.25 was allowed and predicting no change gives 0.44, and two of three measured positive shifts not reproduced", "least_change_taken_as_resolved": "0.75 V"}}}, "limits": "There is no silicon channel, gate metal or fixed charge, and the layer was put at the interface by hand. The potentials have no explicit long-range electrostatics. PET-MAD's energies favour large dipoles more than r²SCAN's do, so it probably exaggerates differences between layers. The slab's free faces can set its gap. The melt's height is fixed by an assumed volume for each oxide, which the added thickness mostly repeats.", "zero_of_the_shifts": "The blank only adds HfO₂ to HfO₂, which should shift nothing, yet its vacuum step lies 0.26 ± 0.05 V from that of the stack with no layer, for an unknown cause. So the zero of these shifts is unsure by about that much, and those from the blank were mostly more negative than the measured ones.", "cells": 126, "threshold_shift_V": {"mean": -0.488, "standard_error": 0.071}, "added_thickness_angstrom": {"mean": 2.978, "standard_error": 0.023}, "slab_gap_r2SCAN_plus_HSE06_opening_eV": {"mean": 4.948, "standard_error": 0.051}, "energy_per_cation_from_crystalline_oxide_eV": {"mean": -0.223, "standard_error": 0.035}, "single_cells_shifts_V": [-0.06, 0.29, -1.08, -1.18, -1.14, 0.0, -0.82, -1.71, -2.02, 0.96, -0.63, -2.07, 0.27, -0.34, -1.37, -0.51, -1.32, -1.81, -1.29, 0.2, -0.85, 0.05, -0.97, -1.05, -1.59, 0.03, -0.77, -1.33, -0.13, -1.84, -1.79, -0.56, -1.07, -2.45, 0.48, -0.8, -1.43, 0.35, -0.52, -0.46, -0.76, 0.06, -1.39, -2.35, -1.26, -1.55, -1.39, 1.2, 0.08, -0.45, 1.28, -0.78, -0.35, -0.99, -1.01, -1.05, -0.59, -0.38, 0.3, -0.64, -0.69, -1.18, 0.65, 0.6, -1.25, -1.44, -1.03, -0.37, -0.2, -0.16, -0.98, -0.78, 0.62, -0.6, 0.32, 0.1, -1.61, 1.48, 0.07, -0.16, -0.36, 1.17, -1.06, -1.04, -0.26, -0.63, -0.57, 0.86, -1.0, 0.37, -0.35, 0.15, 0.33, -0.24, -0.57, -1.28, -0.4, -0.23, -0.81, -0.61, -0.25, -0.75, 0.53, 0.04, -0.16, -0.44, -1.42, -1.22, -0.75, 0.34, -0.37, -0.2, -1.33, 0.52, -0.08, 0.1, 0.23, 0.74, 0.67, -0.61, 0.3, -0.66, 0.86, -0.4, 0.14, 0.23], "report": "Means over 126 cells, each ± its standard error. Learned potentials melted, quenched and relaxed them, and r²SCAN relaxed their middles further.\nLeft out: 2 because the gap was under 0.2 eV.\nThreshold shift from the blank: −0.49 ± 0.07 V. Single cells scatter by 0.79 V, with quartiles of −1.05, −0.52 and +0.07 V.\nThat is a dipole of −0.18 ± 0.03 D for each added cation, counted positive where the hafnia's side is positive.\nFrom the stack with no layer, the shift would be −0.22 ± 0.08 V. The check against measurements didn't settle which zero is better.\nFormal ionic charges on the same atoms, with no electronic screening, would give −0.15 ± 0.33 V from the blank.\nIn 4 of the cells, HSE06 at fixed atoms moves the shift by −0.01 ± 0.02 V. That isn't included.\nNo measured shift was compared for Ac.\nNo measured shift was compared for Zr.\nAc: effective coordination number 5.7, with Ac–O bonds of 2.54 Å. Of its oxygens, 42% also bind Si and 53% Hf. Its depths have a standard deviation of 2.0 Å.\nZr: effective coordination number 5.1, with Zr–O bonds of 2.07 Å. Of its oxygens, 37% also bind Si and 52% Hf. Its depths have a standard deviation of 1.8 Å.\nAgainst the stack with no layer, Si–O–Si bridges change by −2.1 ± 0.2 a cell, and oxygens on just one Si by +4.2 ± 0.3. Against the blank, whose HfO₂ itself opens about two bridges, they change by −0.1 ± 0.2 and +0.1 ± 0.4.\nThickness added to the stack with no layer: +2.98 ± 0.02 Å. The melt was held 3.03 Å taller, by an assumed 41.8 Å³ for each added cation with its oxygen, so this thickness mostly repeats an input.\nGap of the whole slab: 4.95 ± 0.05 eV, against 5.09 in the blank. It is r²SCAN's mean of 3.89 eV, plus the 1.05 eV that HSE06 adds in 4 of the cells.\nIn r²SCAN the highest filled state lies 94% on O, with 29% in the two unmelted outer layers. In r²SCAN the lowest empty state lies 44% on O, 34% on Hf, 14% on Zr, 6% on Si, with 49% in the two unmelted outer layers. A state's shares are as our DFT code divides it among the atoms, and another division would give other shares.\nEnergy to take in a cation from Ac₂O₃ (space group 164, relaxed in r²SCAN in VASP) and ZrO₂ (space group 14, relaxed in r²SCAN in VASP): −0.22 ± 0.03 eV. It includes what the fast quench leaves in the glass.\nr²SCAN's root mean square force on the melted atoms was 0.33 eV/Å before it relaxed them. The largest force left in a cell has a median of 0.10 eV/Å, and is at most 1.80.", "run_times": ["melt and quench of 2 cells with the learned potential PET-MAD, 64 runs (166 atoms): 3,029 to 5,940 s each on 4 vCPUs (AMD EPYC, Intel Xeon).", "r²SCAN relaxation in our DFT code, 128 runs (166 atoms): 300 to 3,095 s each on 16 vCPUs (AMD EPYC, Intel Xeon).", "HSE06 single point in our DFT code, 4 runs (166 atoms): 790 to 1,558 s each on 16 vCPUs (AMD EPYC, Intel Xeon)."]}